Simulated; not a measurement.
{"film": "Rh", "face": "Rh(111)", "precursor": "Rh(MeCp)(chd)", "co_reactants": ["CH3CH2I", "H2"], "abbreviations": {"MeCpH": "1-methylcyclopentadiene, C6H8", "MeCp": "methylcyclopentadienyl, C6H7", "chd": "1,3-cyclohexadiene, C6H8", "C6H6": "benzene, C6H6"}, "about": "A calculated cycle of thermal atomic layer deposition (ALD), in growth on one face of the film itself, so it says nothing of nucleation on another material. Its values are calculated, and use a measurement only where they say so. The precursor and the process may never have been tried, and volatility wasn't calculated. * marks an adsorbed species, (g) a gas and (s) a solid. Formulas show which atoms are joined, and no multiple bonds.", "caveat": "In rev-vdW-DF2's tests of this slab with Cl, CO and an adatom, a finer k-mesh than the energies' moved an energy of adsorption by up to 0.01 eV (0.6%), a wider cell (where the site was the same) by 0.04 eV (2.1%), and more held layers by 0.06 eV (3.0%), where the percentages are of those energies' mean size. The clean slab has no moment in rev-vdW-DF2, but r²SCAN+rVV10 has a magnetic state that is 3 meV an atom lower, which isn't used.", "series": ["Thermal ALD on Rh(111) with CH3CH2I and then H2, in which the metal's precursor changes", "Thermal ALD on Rh(111) from Rh(MeCp)(chd), in which the co-reactant changes", "Thermal ALD from Rh(MeCp)(chd) and CH3CH2I and then H2, in which the film or its face changes"], "conditions": "Rh(MeCp)(chd) at 10 Pa for 2 s, then CH3CH2I at 100 Pa for 10 s, then H2 at 100 Pa for 10 s, each followed by 5 s in vacuum.", "method": {"slab": "The slab was cut from the crystal at rev-vdW-DF2's lattice (a = 3.811 Å), and is 6.6 Å thick, with its lowest 50% of atoms held.", "dft": "Plane-wave PAW DFT in our DFT code. Each adsorbed fragment and each step was calculated alone on a slab about 11 to 14 Å wide. Learned potentials proposed poses and paths, and rev-vdW-DF2 gave the structures and the adsorbates' harmonic vibrations. r²SCAN+rVV10, optB88-vdW and RPBE are single points on those. optB88-vdW is close kin to rev-vdW-DF2, so their agreement shows little. RPBE has no dispersion, and can leave a molecule unbound on those structures, which acts as a false barrier to its landing, so its kinetics means little for bulky precursors. r²SCAN+rVV10 would make this slab a magnet, so for states with a moment it ran without spin, and rev-vdW-DF2's change with spin was added. ", "network": "The steps were listed by rule: the loss of each ligand, the scissions of small fragments, chosen transfers of H and of ligands, and the ways to volatile products. A step outside that list may be faster. A metal complex or silane that any of our cycles doses is taken only in the pose in which it lands, even where a step makes it on the face. Some have a form that is lower by 0.2 to about 2 eV, so such a step can be far too slow. A larger ligand breaks down only by the one or two routes that a rough search with the learned potential PET-MAD found easiest, and takes H in one order. That choice matters: for one Ru precursor, adding other cycles' carbon fragments cut the growth 7 to 600 times, and the precursor's own deposition thousands of times.", "rates": "Harmonic transition-state theory, on the adsorbates' own modes less a saddle's lowest, with those under 50 cm⁻¹ raised to that, and ideal gases with their full entropy. There's no tunnelling, and equivalent paths count once. Diffusion and a molecule's landing in its adsorbed state are assumed to have no barrier. An atom joins or leaves a solid, with no barrier, as a bare adatom. On a flat face a lone one usually lies well above the solid, so the last ligand may leave more easily at a real step or island. A metal atom can also do so with one of the face's O, as at a kink, and in a further run with one halogen. Either can give etching, which may or may not be real. Where DFT's layers of a compound film's own elements, or of Al or Zn, gather into islands, atoms also pass straight between those and the solids, which can speed etching as well as growth, though a step's values are a lone adatom's. Other atoms first have to leave theirs.", "simulation": "Our own mean-field rate equations, with 15 sites a nm² and nothing fitted to measurements, ran from the clean face for up to 100 cycles. Residues can go on building up for thousands, so even a growth that isn't marked as still changing may later fall, or stop. By-products never return, one with a metal, Si or B but no C or H leaves no faster than its vapour pressure in that functional allows (where it isn't also a reactant, and the calculated solids and 100 Pa of O2 can make it up; RPBE's is often many powers of ten above the others', and can give false etching), and the face keeps its structure. In a cycle, residues stay on top and block the face, and a solid that their chemical potentials favour is only noted. The precursor was also run by itself, on the steps that all its cycles on this face share, and once more with its metal's carbides, nitrides, oxides and phosphides free to grow and one atomic layer of the film within reach. Any carbon of its own can also become graphite, with no barrier, in a third such run, and in no other. In those three its own O, and its N except on a nitride, are crowded as its other fragments are. No other solid has a surface of its own, so the model can miss the growth of an oxide that ends a real window. The cycles ended sooner only where they repeated exactly, or were very slow to integrate. Any others are marked as still changing if their deposit varied by over 5% plus 0.005 atoms a nm² in the last 30, unless they swing. A swing's mean can depend on the time steps. Bare foreign adatoms that are under 1e-20 a site name no solid, unless the face also holds islands of them, or bare carbon chains.", "crowding": "A fragment's binding weakens as in DFT's layers of it, or of one with the same two or more atoms other than H, and steeply beyond the densest, which a small cell can make too sharp for a large ligand. Any other, and NH3, is raised by the layer's spreading pressure times its van der Waals footprint, and if it's volatile by at most its binding. Any attraction in DFT's layers is left out, unless single atoms gather into islands. A gas with a calculated vapour pressure counts as volatile above 1e-4 Pa, a sharp switch that can itself start or stop the growth. Only this cycle's own layers lend their curves, so another cycle on this face may crowd the same fragment differently. A molecule that may lie on top of the layer takes almost no room, so one that evaporates slowly can pile up past a layer. A metal complex's saddle is raised as its reactants are, and any other by the mean of its two sides. There are no hydrogen bonds between unlike species, so NH3 and H2O are hindered too much. In 5678 of our rev-vdW-DF2 calculations of a fragment or a saddle in a layer of another, made after this rule was chosen, the mean rise was 0.52 eV, and 0.80 eV by this rule, whose mean error was 0.50 eV (77% of the rises' mean size). 40% of those layers were of O, CO, Cl or F, and 75% on pure metals. A full layer can jam, since a step's products need their whole size in it, which can give a false lack of growth. Growth can be very sensitive to those sizes: making one residue 7% smaller cut one cycle's a hundredfold, and giving fragments that differ only in H their own sizes, in place of one, moved some onsets by over 200 K, in several functionals alike. The model also assumes that H crowds only H, that bare metal atoms crowd only each other, that a co-reactant's own O, N, halogen, Si, B, Al or Zn species crowd only each other (but for O beside a halide or oxide precursor), and that all the rest crowd each other. In DFT's layers those groups do crowd each other. The assumption stands in for a real layer's defects and for reactions on top of it, so the groups' amounts can add up to more than a real face holds. One further run has a single group. Where a layer was calculated in two cells, and its lone fragment binds more strongly in the wider one than in the narrower, that gain is left out, as is any smaller repulsion."}, "checks_against_measurements": ["This model missed our pass mark against published processes (70% of each outcome right, and temperatures within 50 K, better than guessing their median and 75% in order). So did an earlier version, whose cases guided its changes. It ran at its own doses, on flat faces, and is fitted to no case, but wasn't built blind to any. Growth counted, self-limited or not, at any temperature that the paper tried, unless one foreign solid stayed favoured. The figures are rev-vdW-DF2's. Its new cases are too few for a pass. Of 6 processes that grew the metal, it grew it in 3, but all of those are just old cases with one more dose. In 6 that grew an oxide or a nitride, it grew no metal, but nothing else either. For 7 precursors, its temperatures of decomposition were a mean 219 K from the published ones (42% of the absolute temperature; +162 K with its sign), or 120 K (23%; +40 K) if their carbon can become graphite, against 85 K for guessing their median. Many of the published ones are only upper bounds, and one is disputed. On the old cases, which are no test of the changes, it grew the metal in 19 of the 24 that did (RPBE in 4, and rev-vdW-DF2 in 2 if every adsorbate crowds every other), and wrongly in 3 of the 11 that didn't. It was off by 78 K (16%; +58 K) in 18 lowest reported temperatures of growth, against 47 K for guessing, and by 267 K (50%; +255 K) in 8 of decomposition, or 126 K (24%; +37 K) with graphite, against 86 K. Temperatures outside 50 to 650 °C count as those ends, and without graphite 9 of the 15 precursors didn't decompose below 650 °C. Most of the processes that grew the metal burn the ligands of Ru, Rh or Ir, and none confirms the model's growth from a chloride, or of a silicide or an aluminide.", "Against the tabulated enthalpies of 26 whole reactions of 12 precursors (halides, carbonyls and RuO₄), for each molecule of precursor, the mean absolute error was 1.57 eV (47% of the mean size) in rev-vdW-DF2, 1.59 (47%) in r²SCAN+rVV10, 1.94 (57%) in optB88-vdW and 1.76 (52%) in RPBE. Every one was too far uphill in every method, so the methods' spread doesn't show this error. VASP repeated three of them in all but RPBE, and was a further 0.05 to 0.36 eV uphill (2% to 13% of the error). In rev-vdW-DF2, 93 differences between them of over 0.3 eV (5.1 on average) were 15% off, and 95% had the right sign. So rev-vdW-DF2 missed our pass mark (0.5 eV and 15%). For 3 that burn two precursors' ligands, the mean absolute error was 5.53 eV (8.9% of the mean size) in rev-vdW-DF2, 4.46 (7.1%) in r²SCAN+rVV10, 5.67 (9.1%) in optB88-vdW and 4.88 (7.8%) in RPBE. So rev-vdW-DF2 missed our pass mark (the same).", "Against 15 barriers of small molecules on Ru, Rh, Ir and NiAl, derived from measurements (three are those of functionals that match molecular beams, one of them RPBE), the mean absolute error was 0.41 eV (46% of the mean size) in rev-vdW-DF2, 0.50 (55%) in r²SCAN+rVV10, 0.35 (39%) in optB88-vdW and 0.16 (18%) in RPBE. On average rev-vdW-DF2 put the 7 from the gas 0.56 eV (77%) too low, the 5 splittings on the surface 0.29 eV (31%) too low and the 3 recombinations 0.28 eV (22%) too high. In rev-vdW-DF2, 29 differences between them of over 0.2 eV (0.87 on average) were 58% off, and 86% had the right sign. So rev-vdW-DF2 missed our pass mark (0.2 eV and 25%, with differences under 50% off and 85% right in sign). RPBE met it. Trends between faces are barely tested. No measured case had a halogen, a precursor or a large ligand, or was on Mo or a silicide.", "Against 9 binding energies of H, O and small molecules on Ru, Rh and Ir, derived from measurements, the mean absolute error was 0.33 eV (29% of the mean size) in rev-vdW-DF2, 0.49 (43%) in r²SCAN+rVV10, 0.33 (29%) in optB88-vdW and 0.29 (25%) in RPBE. In rev-vdW-DF2, all of them were too strong. RPBE's error is mostly that of NH₃ and two alkanes, which it binds too weakly or not at all. In rev-vdW-DF2, 7 differences between them of over 0.2 eV (0.61 on average) were 25% off, and 100% had the right sign. So rev-vdW-DF2 missed our pass mark (0.2 eV and 25%, with differences under 50% off and 85% right in sign). Trends between faces are barely tested. No measured case had a halogen, a precursor or a large ligand, or was on Mo or a compound."], "this_network": {"fragments": 78, "steps": {"with a saddle": 90, "with no saddle on their lowest proposed path": 2, "with an estimated top": 3, "dropped, since a fragment of theirs falls apart by itself": 3}, "layers": 9}, "how_steps_are_given": "Each functional's list is the reaction energy and the barrier (electronic, in eV), and log10 of the rate constant per second at 200, 300 and 400 °C. All are for the bare face, and count from reactants that lie apart, so crowding changes them. A rate is the constant times each reactant's coverage, and a landing's is for one site at its dose's pressure. The bonds and the prefactor are rev-vdW-DF2's, and the prefactor goes with the electronic barrier at 300 °C. The lists of fastest steps rank only scissions, chosen transfers and desorption, and not additions or most other reverse steps, which may be faster.", "cycle": {"simulation": "rev-vdW-DF2's at 400 °C", "outcome": "self-limited growth", "its last cycle's balance for each Rh atom, to two figures, without traces but with side reactions, which an endless supply of gas can make huge": "Rh(MeCp)(chd)(g) + 1.4 CH3CH2I(g) + 12 H2(g) → Rh(s) + 0.36 C6H6(g) + 1.6 C2H4(g) + 0.33 I2(g) + 9.3 CH4(g) + 0.67 HI(g) + 0.048 I(g)", "doubt": "For its gases to leave at 400 °C, the model's crowding has to weaken their binding: I2's by at least 2.2 eV. On a real face they may stay, or react in another way.", "route": "One closed route along that cycle's net flows, for one unit of Rh. Others run beside it, so its net reaction needn't be the balance. On balance this route takes up no CH3CH2I.", "net": {"reaction": "Rh(MeCp)(chd)(g) + 33/2 H2(g) → Rh(s) + 12 CH4(g)", "electronic energy, and free energy at 200, 300 and 400 °C with each gas at 1 bar, in eV": {"rev-vdW-DF2": [-13.08, -8.25, -7.75, -7.19], "r²SCAN+rVV10": [-14.68, -9.85, -9.35, -8.79], "optB88-vdW": [-13.1, -8.27, -7.77, -7.21], "RPBE": [-14.59, -9.76, -9.26, -8.71]}, "agreement": "The functionals agree on the sign at 300 °C, where they differ by up to 1.60 eV, or 19% of its mean size.", "by_other_methods": {"about": "Enthalpy at 298 K, partly from measurement. The gases and the solid's free atoms are in each method, in Gaussians, with rev-vdW-DF2's vibrations. The atoms condense by their elements' measured enthalpies of sublimation (CRC Handbook, 2000), and a compound forms from its elements in rev-vdW-DF2. It has no spin–orbit coupling, whose lowering of a heavy atom would put deposition further downhill. No rate or simulation uses it. Against the tabulated enthalpies of 12 reductions of gaseous halides and oxides by H₂, the mean absolute error was 0.46 eV (20% of the mean size) in ωB97M-V, 0.55 (23%) in ωB97M(2) and 0.35 (15%) in CCSD(T). So ωB97M-V missed our pass mark (0.5 eV and 15%). On the 26 reactions by which the slabs' methods were checked, the mean absolute error was 0.72 eV (21% of the mean size) in ωB97M-V, 0.85 (25%) in ωB97M(2) and 0.32 (9.4%) in CCSD(T). On the 3 that burn ligands, the mean absolute error was 1.68 eV (2.7% of the mean size) in ωB97M-V, 1.68 (2.7%) in ωB97M(2) and 0.32 (2.1%) in CCSD(T) (on the 1 that gave a value). No scored case had Rh or Ir.", "enthalpy_at_25_°C_eV": {"CCSD(T)": -11.52, "ωB97M-V": -12.43, "ωB97M(2)": -11.65}}}, "doses": [{"dose": "Rh(MeCp)(chd)", "sum": "Rh(MeCp)(chd)(g) → Rh(s) + CCHCHCHC* + 7/4 CCHCHC* + 17/4 H2(g)", "steps": [{"step": "Rh(MeCp)(chd)(g) → Rh(MeCp)(chd)*", "rev-vdW-DF2": [-1.35, 0.0, 3.7, 3.7, 3.6], "r²SCAN+rVV10": [-1.73, 0.0, 3.7, 3.7, 3.6], "optB88-vdW": [-1.36, 0.0, 3.7, 3.7, 3.6], "RPBE": [0.51, 0.51, -6.1, -5.1, -4.3]}, {"step": "Rh(MeCp)(chd)* → Rh(cyclo[C(CH2)CHCHCHCH])(chd)* + H*", "rev-vdW-DF2": [-2.24, 0.35, 10.3, 10.7, 11.1], "r²SCAN+rVV10": [-2.54, 0.31, 10.7, 11.1, 11.4], "optB88-vdW": [-2.16, 0.45, 9.2, 9.9, 10.3], "RPBE": [-1.04, 0.53, 8.4, 9.1, 9.7], "bonds_at_the_saddle": "C–H 1.43 Å", "log10_prefactor": 13.8}, {"step": "Rh(cyclo[C(CH2)CHCHCHCH])(chd)* → Rh(chd)* + cyclo[C(CH2)CHCHCHCH]*", "note": "Its lowest proposed path had no saddle. Any further barrier is the height of a pose on that path over the lowest one.", "rev-vdW-DF2": [-0.29, 0.21, 10.7, 11.1, 11.3], "r²SCAN+rVV10": [-0.23, 0.2, 10.8, 11.1, 11.4], "optB88-vdW": [-0.29, 0.21, 10.7, 11.1, 11.3], "RPBE": [-0.85, 0.18, 11.0, 11.3, 11.6], "log10_prefactor": 12.9}, {"step": "Rh(chd)* → Rh(cyclo[CH2CHCHCHCHCH])* + H*", "rev-vdW-DF2": [-0.45, 0.58, 6.8, 7.7, 8.3], "r²SCAN+rVV10": [-0.64, 0.51, 7.5, 8.3, 8.8], "optB88-vdW": [-0.33, 0.63, 6.2, 7.2, 7.9], "RPBE": [0.3, 1.04, 1.8, 3.5, 4.8], "bonds_at_the_saddle": "C–H 1.18 Å", "log10_prefactor": 12.7}, {"step": "Rh(cyclo[CH2CHCHCHCHCH])* → Rh* + cyclo[CH2CHCHCHCHCH]*", "note": "Its top is the highest of several saddles.", "rev-vdW-DF2": [-0.04, 0.8, 4.4, 5.8, 6.9], "r²SCAN+rVV10": [-0.05, 0.88, 3.5, 5.1, 6.2], "optB88-vdW": [-0.01, 0.79, 4.4, 5.9, 6.9], "RPBE": [0.1, 0.73, 5.1, 6.4, 7.3], "bonds_at_the_saddle": "Rh–C 2.10 Å", "log10_prefactor": 12.8}, {"step": "cyclo[CH2CHCHCHCHCH]* → C6H6* + H*", "rev-vdW-DF2": [-0.6, 0.34, 10.4, 10.8, 11.2], "r²SCAN+rVV10": [-0.66, 0.33, 10.4, 10.9, 11.2], "optB88-vdW": [-0.53, 0.43, 9.5, 10.1, 10.5], "RPBE": [-0.47, 0.44, 9.3, 10.0, 10.4], "bonds_at_the_saddle": "C–H 1.51 Å", "log10_prefactor": 13.8}, {"step": "cyclo[C(CH2)CHCHCHCH]* → cyclo[C(CH)CHCHCHCH]* + H*", "rev-vdW-DF2": [0.47, 0.96, 4.2, 5.7, 6.8], "r²SCAN+rVV10": [0.44, 0.96, 4.2, 5.7, 6.8], "optB88-vdW": [0.59, 1.08, 2.9, 4.7, 5.9], "RPBE": [0.59, 1.08, 2.9, 4.7, 5.9], "bonds_at_the_saddle": "C–H 1.65 Å", "log10_prefactor": 14.2}, {"step": "C6H6* → cyclo[CCHCHCHCHCH]* + H*", "rev-vdW-DF2": [0.63, 1.13, 3.0, 4.9, 6.2], "r²SCAN+rVV10": [0.56, 1.11, 3.2, 5.1, 6.4], "optB88-vdW": [0.72, 1.22, 2.1, 4.1, 5.5], "RPBE": [0.7, 1.21, 2.2, 4.2, 5.6], "bonds_at_the_saddle": "C–H 1.72 Å", "log10_prefactor": 14.8}, {"step": "cyclo[C(CH)CHCHCHCH]* → cyclo[C(C)CHCHCHCH]* + H*", "rev-vdW-DF2": [-0.03, 0.57, 8.2, 9.1, 9.7], "r²SCAN+rVV10": [-0.13, 0.51, 8.8, 9.6, 10.1], "optB88-vdW": [0.06, 0.65, 7.3, 8.4, 9.1], "RPBE": [0.05, 0.63, 7.5, 8.5, 9.2], "bonds_at_the_saddle": "C–H 1.58 Å", "log10_prefactor": 14.1}, {"step": "cyclo[CCHCHCHCHCH]* → cyclo[CCCHCHCHCH]* + H*", "rev-vdW-DF2": [0.38, 1.03, 4.0, 5.8, 7.1], "r²SCAN+rVV10": [0.47, 1.14, 2.8, 4.8, 6.2], "optB88-vdW": [0.28, 0.94, 5.0, 6.6, 7.8], "RPBE": [-0.12, 0.56, 9.0, 9.9, 10.6], "bonds_at_the_saddle": "C–H 1.47 Å", "log10_prefactor": 14.8}, {"step": "cyclo[CCCHCHCHCH]* → CCHCHCHCHC*", "rev-vdW-DF2": [-0.56, 0.77, 5.6, 6.9, 7.9], "r²SCAN+rVV10": [-0.77, 0.78, 5.4, 6.8, 7.8], "optB88-vdW": [-0.36, 0.84, 4.8, 6.3, 7.3], "RPBE": [-0.05, 0.8, 5.2, 6.6, 7.6], "bonds_at_the_saddle": "C–C 1.95 Å", "log10_prefactor": 13.7}, {"step": "cyclo[C(C)CHCHCHCH]* → cyclo[C(C)CCHCHCH]* + H*", "rev-vdW-DF2": [0.6, 1.14, 3.0, 4.9, 6.2], "r²SCAN+rVV10": [0.61, 1.19, 2.4, 4.4, 5.8], "optB88-vdW": [0.59, 1.13, 3.1, 5.0, 6.3], "RPBE": [0.45, 1.01, 4.3, 6.0, 7.2], "bonds_at_the_saddle": "C–H 1.63 Å", "log10_prefactor": 14.9}, {"step": "cyclo[C(C)CCHCHCH]* → CCHCHCHCC*", "rev-vdW-DF2": [-0.41, 0.73, 6.2, 7.6, 8.5], "r²SCAN+rVV10": [-0.42, 0.79, 5.5, 7.0, 8.0], "optB88-vdW": [-0.47, 0.71, 6.4, 7.7, 8.6], "RPBE": [-0.63, 0.57, 7.9, 9.0, 9.7], "bonds_at_the_saddle": "C–C 1.94 Å", "log10_prefactor": 13.9}, {"step": "CCHCHCHCHC* → CCHCHCCHC* + H*", "rev-vdW-DF2": [0.15, 0.88, 6.1, 7.5, 8.4], "r²SCAN+rVV10": [0.08, 0.96, 5.3, 6.8, 7.8], "optB88-vdW": [0.28, 0.93, 5.6, 7.1, 8.1], "RPBE": [0.29, 0.82, 6.7, 8.0, 8.9], "bonds_at_the_saddle": "C–H 1.54 Å", "log10_prefactor": 15.2}, {"step": "CCHCHCCHC* → CHCCHCHC* + C*", "times": "1/4", "rev-vdW-DF2": [0.24, 1.34, -0.4, 2.0, 3.8], "r²SCAN+rVV10": [0.23, 1.43, -1.3, 1.3, 3.1], "optB88-vdW": [0.16, 1.23, 0.8, 3.0, 4.6], "RPBE": [0.08, 1.16, 1.5, 3.6, 5.1], "bonds_at_the_saddle": "C–C 2.15 Å", "log10_prefactor": 13.8}, {"step": "CCHCHCCHC* → CCHCHC* + CHC*", "times": "3/4", "rev-vdW-DF2": [0.28, 1.46, -1.2, 1.5, 3.3], "r²SCAN+rVV10": [0.19, 1.47, -1.3, 1.4, 3.2], "optB88-vdW": [0.33, 1.51, -1.7, 1.0, 2.9], "RPBE": [0.28, 1.5, -1.6, 1.1, 3.0], "bonds_at_the_saddle": "C–C 1.95 Å", "log10_prefactor": 14.3}, {"step": "CCHCHCHCC* → CCHCHCHC* + C*", "rev-vdW-DF2": [-0.44, 0.83, 4.7, 6.1, 7.1], "r²SCAN+rVV10": [-0.67, 0.8, 4.9, 6.3, 7.3], "optB88-vdW": [-0.29, 0.92, 3.7, 5.3, 6.4], "RPBE": [-0.06, 0.98, 3.0, 4.7, 6.0], "bonds_at_the_saddle": "C–C 1.97 Å", "log10_prefactor": 13.4}, {"step": "CHCCHCHC* → CCHCHC* + CH*", "times": "1/4", "rev-vdW-DF2": [-0.42, 0.83, 4.2, 5.6, 6.7], "r²SCAN+rVV10": [-0.61, 0.8, 4.5, 5.9, 6.9], "optB88-vdW": [-0.27, 0.89, 3.6, 5.1, 6.3], "RPBE": [-0.22, 0.88, 3.6, 5.2, 6.3], "bonds_at_the_saddle": "C–C 2.35 Å", "log10_prefactor": 13.0}, {"step": "C* + H* → CH*", "times": "1/2", "rev-vdW-DF2": [-0.28, 0.74, 5.5, 6.9, 7.8], "r²SCAN+rVV10": [-0.17, 0.82, 4.7, 6.2, 7.3], "optB88-vdW": [-0.35, 0.74, 5.5, 6.9, 7.9], "RPBE": [-0.37, 0.73, 5.6, 7.0, 8.0], "bonds_at_the_saddle": "C–H 1.61 Å", "log10_prefactor": 13.4}, {"step": "CHC* + CH* → CHCHC*", "times": "3/4", "rev-vdW-DF2": [0.07, 1.21, 0.1, 2.3, 3.9], "r²SCAN+rVV10": [0.16, 1.35, -1.4, 1.2, 2.9], "optB88-vdW": [0.0, 1.17, 0.5, 2.7, 4.2], "RPBE": [0.01, 1.19, 0.3, 2.5, 4.1], "bonds_at_the_saddle": "C–C 2.00 Å", "log10_prefactor": 13.0}, {"step": "CHCHC* + C* → CCHCHC*", "times": "3/4", "rev-vdW-DF2": [-0.54, 0.99, 2.3, 4.2, 5.5], "r²SCAN+rVV10": [-0.39, 1.15, 0.7, 2.8, 4.3], "optB88-vdW": [-0.56, 1.0, 2.2, 4.1, 5.4], "RPBE": [-0.59, 0.99, 2.4, 4.2, 5.5], "bonds_at_the_saddle": "C–C 2.08 Å", "log10_prefactor": 12.9}, {"step": "2 H* → H2*, with no saddle by assumption", "times": "17/4", "note": "Many starts of H2* fell apart as they relaxed on the learned potential PET-MAD, so the simulation lets it split and rejoin with no saddle, beside any path that has one. DFT didn't test that.", "reaction_energy_eV": {"rev-vdW-DF2": 0.57, "r²SCAN+rVV10": 0.62, "optB88-vdW": 0.53, "RPBE": 0.53}}, {"step": "H2* → H2(g)", "times": "17/4", "rev-vdW-DF2": [0.47, 0.47, 9.4, 10.2, 10.7], "r²SCAN+rVV10": [0.65, 0.65, 7.4, 8.6, 9.3], "optB88-vdW": [0.39, 0.39, 10.3, 10.9, 11.3], "RPBE": [0.22, 0.22, 12.0, 12.3, 12.6], "log10_prefactor": 14.3}, {"step": "Rh* → Rh(s)", "reaction_energy_eV": {"rev-vdW-DF2": -1.55, "r²SCAN+rVV10": -1.62, "optB88-vdW": -1.47, "RPBE": -1.36}}]}, {"dose": "H2", "sum": "CCHCHCHC* + 7/4 CCHCHC* + 83/4 H2(g) → 12 CH4(g)", "steps": [{"step": "CCHCHCHC* → CHCHCHC* + C*", "rev-vdW-DF2": [0.58, 1.68, -4.7, -1.6, 0.5], "r²SCAN+rVV10": [0.44, 1.68, -4.7, -1.7, 0.5], "optB88-vdW": [0.71, 1.69, -4.8, -1.8, 0.4], "RPBE": [0.76, 1.72, -5.2, -2.0, 0.2], "bonds_at_the_saddle": "C–C 2.31 Å", "log10_prefactor": 13.1}, {"step": "H2(g) → H2*", "times": "83/4", "rev-vdW-DF2": [-0.47, 0.0, 5.8, 5.7, 5.7], "r²SCAN+rVV10": [-0.65, 0.0, 5.8, 5.7, 5.7], "optB88-vdW": [-0.39, 0.0, 5.8, 5.7, 5.7], "RPBE": [-0.22, 0.0, 5.8, 5.7, 5.7]}, {"step": "H2* → 2 H*", "times": "83/4", "rev-vdW-DF2": [-0.57, 0.02, 13.0, 13.1, 13.1], "r²SCAN+rVV10": [-0.62, 0.01, 13.0, 13.1, 13.1], "optB88-vdW": [-0.53, 0.04, 13.0, 13.1, 13.1], "RPBE": [-0.53, 0.03, 13.0, 13.1, 13.1], "bonds_at_the_saddle": "H–H 1.17 Å", "log10_prefactor": 13.3}, {"step": "CCHCHC* + H* → CHCHCHC*", "times": "7/4", "rev-vdW-DF2": [0.25, 0.58, 7.1, 8.2, 9.0], "r²SCAN+rVV10": [0.31, 0.62, 6.7, 7.8, 8.7], "optB88-vdW": [0.21, 0.58, 7.0, 8.1, 8.9], "RPBE": [0.23, 0.59, 7.0, 8.1, 8.9], "bonds_at_the_saddle": "C–H 1.57 Å", "log10_prefactor": 13.3}, {"step": "CHCHCHC* → CHCHC* + CH*", "times": "11/4", "rev-vdW-DF2": [0.0, 0.92, 3.6, 5.3, 6.4], "r²SCAN+rVV10": [-0.09, 0.96, 3.2, 4.9, 6.1], "optB88-vdW": [0.0, 0.94, 3.4, 5.1, 6.3], "RPBE": [-0.01, 0.94, 3.5, 5.1, 6.3], "bonds_at_the_saddle": "C–C 1.94 Å", "log10_prefactor": 13.4}, {"step": "CHCHC* → CHC* + CH*", "times": "11/4", "rev-vdW-DF2": [-0.07, 1.14, 2.0, 4.1, 5.5], "r²SCAN+rVV10": [-0.16, 1.19, 1.5, 3.6, 5.1], "optB88-vdW": [0.0, 1.17, 1.7, 3.8, 5.2], "RPBE": [-0.01, 1.18, 1.6, 3.7, 5.2], "bonds_at_the_saddle": "C–C 2.00 Å", "log10_prefactor": 14.1}, {"step": "CHC* + H* → C2H2*", "times": "11/4", "rev-vdW-DF2": [-0.27, 0.7, 6.0, 7.3, 8.3], "r²SCAN+rVV10": [-0.17, 0.75, 5.4, 6.8, 7.8], "optB88-vdW": [-0.4, 0.7, 6.0, 7.3, 8.3], "RPBE": [-0.39, 0.7, 6.0, 7.3, 8.2], "bonds_at_the_saddle": "C–H 1.61 Å", "log10_prefactor": 13.5}, {"step": "C2H2* → 2 CH*", "times": "11/4", "rev-vdW-DF2": [-0.46, 0.68, 6.0, 7.1, 8.0], "r²SCAN+rVV10": [-0.57, 0.65, 6.3, 7.4, 8.2], "optB88-vdW": [-0.4, 0.73, 5.4, 6.7, 7.6], "RPBE": [-0.4, 0.72, 5.5, 6.8, 7.7], "bonds_at_the_saddle": "C–C 2.31 Å", "log10_prefactor": 13.1}, {"step": "C* + H* → CH*", "values": "as above"}, {"step": "CH* + H* → CH2*", "times": "12", "rev-vdW-DF2": [0.59, 0.64, 6.3, 7.5, 8.4], "r²SCAN+rVV10": [0.65, 0.69, 5.7, 7.1, 8.0], "optB88-vdW": [0.56, 0.64, 6.3, 7.6, 8.4], "RPBE": [0.55, 0.62, 6.6, 7.8, 8.6], "bonds_at_the_saddle": "C–H 1.44 Å", "log10_prefactor": 13.2}, {"step": "CH2* + H* → CH3*", "times": "12", "rev-vdW-DF2": [0.18, 0.59, 6.7, 7.9, 8.7], "r²SCAN+rVV10": [0.23, 0.64, 6.1, 7.4, 8.3], "optB88-vdW": [0.12, 0.58, 6.8, 7.9, 8.8], "RPBE": [0.14, 0.58, 6.8, 7.9, 8.8], "bonds_at_the_saddle": "C–H 1.58 Å", "log10_prefactor": 13.1}, {"step": "CH3* + H* → CH4*", "times": "12", "rev-vdW-DF2": [0.05, 0.67, 6.7, 8.0, 9.0], "r²SCAN+rVV10": [0.22, 0.79, 5.3, 6.9, 8.1], "optB88-vdW": [-0.15, 0.57, 7.7, 8.9, 9.8], "RPBE": [-0.47, 0.44, 9.0, 10.0, 10.7], "bonds_at_the_saddle": "C–H 1.55 Å", "log10_prefactor": 13.9}, {"step": "CH4* → CH4(g)", "times": "12", "rev-vdW-DF2": [0.14, 0.14, 11.2, 11.3, 11.3], "r²SCAN+rVV10": [0.21, 0.21, 10.6, 10.8, 10.9], "optB88-vdW": [0.19, 0.19, 10.8, 10.9, 11.0], "RPBE": [-0.11, 0.0, 13.0, 13.1, 13.1], "log10_prefactor": 12.6}]}]}, "competing_reactions": {"fastest_steps_of_each_reactant_and_ligand": {"Rh(MeCp)(chd)*": [{"step": "Rh(MeCp)(chd)* → Rh(cyclo[C(CH2)CHCHCHCH])(chd)* + H*", "values": "as above"}, {"step": "Rh(MeCp)(chd)* → Rh(chd)* + (MeCp)*", "note": "Its top isn't a converged saddle, but is held where a learned potential's was.", "rev-vdW-DF2": [-2.11, 0.34, 8.5, 9.1, 9.5], "r²SCAN+rVV10": [-2.26, 0.36, 8.3, 8.9, 9.4], "optB88-vdW": [-2.11, 0.34, 8.5, 9.1, 9.6], "RPBE": [-1.68, 0.43, 7.6, 8.4, 8.9], "log10_prefactor": 12.1}, {"step": "Rh(MeCp)(chd)* → Rh(cyclo[CH2CHCHCHCHCH])(MeCp)* + H*", "rev-vdW-DF2": [-2.38, 0.72, 6.3, 7.4, 8.2], "r²SCAN+rVV10": [-2.69, 0.77, 5.7, 7.0, 7.8], "optB88-vdW": [-2.24, 0.74, 6.1, 7.3, 8.1], "RPBE": [-0.91, 0.61, 7.5, 8.4, 9.1], "bonds_at_the_saddle": "C–H 1.48 Å", "log10_prefactor": 13.8}, {"step": "Rh(MeCp)(chd)* → Rh(MeCp)(chd)(g)", "rev-vdW-DF2": [1.35, 1.35, 3.0, 5.4, 7.1], "r²SCAN+rVV10": [1.73, 1.73, -1.1, 2.1, 4.3], "optB88-vdW": [1.36, 1.36, 2.8, 5.3, 7.0], "RPBE": [-0.51, 0.0, 13.0, 13.1, 13.1], "log10_prefactor": 17.3}], "CH3CH2I*": [{"step": "CH3CH2I* → C2H4* + H* + I*", "note": "In DFT further bonds parted beyond its top. No minimum was found for CH2CH2I*, whose pieces stand for it.", "rev-vdW-DF2": [-1.58, 0.19, 11.8, 12.0, 12.2], "r²SCAN+rVV10": [-1.86, 0.21, 11.7, 11.9, 12.0], "optB88-vdW": [-1.49, 0.2, 11.7, 11.9, 12.1], "RPBE": [-1.22, 0.26, 11.1, 11.4, 11.6], "bonds_at_the_saddle": "C–H 1.20 Å", "log10_prefactor": 13.7}, {"step": "CH3CH2I* → C2H5* + I*", "rev-vdW-DF2": [-1.21, 0.39, 9.6, 10.2, 10.7], "r²SCAN+rVV10": [-1.4, 0.39, 9.6, 10.2, 10.7], "optB88-vdW": [-1.21, 0.4, 9.5, 10.1, 10.6], "RPBE": [-1.01, 0.54, 8.0, 8.9, 9.5], "bonds_at_the_saddle": "C–I 2.73 Å", "log10_prefactor": 13.6}, {"step": "CH3CH2I* → CH3CH2I(g)", "rev-vdW-DF2": [1.34, 1.34, 2.5, 4.8, 6.5], "r²SCAN+rVV10": [1.57, 1.57, 0.1, 2.8, 4.7], "optB88-vdW": [1.32, 1.32, 2.7, 5.0, 6.6], "RPBE": [0.32, 0.32, 13.0, 13.1, 13.1], "log10_prefactor": 16.6}], "H2*": [{"step": "H2* → 2 H*", "values": "as above"}, {"step": "H2* → H2(g)", "values": "as above"}], "(MeCp)*": [{"step": "(MeCp)* → cyclo[C(CH2)CHCHCHCH]* + H*", "rev-vdW-DF2": [-0.42, 0.38, 10.3, 10.8, 11.2], "r²SCAN+rVV10": [-0.51, 0.34, 10.8, 11.2, 11.5], "optB88-vdW": [-0.34, 0.47, 9.3, 10.0, 10.5], "RPBE": [-0.21, 0.56, 8.4, 9.3, 9.8], "bonds_at_the_saddle": "C–H 1.42 Å", "log10_prefactor": 14.1}], "chd*": [{"step": "chd* → cyclo[CH2CHCHCHCHCH]* + H*", "rev-vdW-DF2": [-0.62, 0.29, 10.2, 10.7, 11.1], "r²SCAN+rVV10": [-0.73, 0.28, 10.3, 10.8, 11.1], "optB88-vdW": [-0.52, 0.32, 9.9, 10.4, 10.8], "RPBE": [-0.45, 0.31, 10.0, 10.5, 10.9], "bonds_at_the_saddle": "C–H 1.14 Å", "log10_prefactor": 13.3}, {"step": "chd* → chd(g)", "rev-vdW-DF2": [2.4, 2.4, -7.2, -2.7, 0.4], "r²SCAN+rVV10": [2.81, 2.81, -11.5, -6.3, -2.7], "optB88-vdW": [2.3, 2.3, -6.1, -1.9, 1.1], "RPBE": [0.7, 0.7, 11.0, 12.2, 13.1], "log10_prefactor": 18.4}]}, "the_precursor_alone": {"about": "One dose and purge of the precursor on the clean face at 400 °C, in rev-vdW-DF2's simulation.", "gases_given_off_less_taken_up_per_nm2": {"H2(g)": 6.8, "Rh(MeCp)(chd)(g)": -1.7, "C6H6(g)": 0.38, "chd(g)": 0.0058}, "left_on_each_nm2": {"CCHCHC*": 2.4, "CCHCHCHC*": 1.7}, "one_of_its_routes": "Rh(MeCp)(chd)(g) → Rh(s) + C6H6(g) + CCHCHCHC* + 1/4 CCHCHC* + 11/4 H2(g)", "steps": [{"step": "Rh(MeCp)(chd)(g) → Rh(MeCp)(chd)*", "values": "as above"}, {"step": "Rh(MeCp)(chd)* → Rh(cyclo[C(CH2)CHCHCHCH])(chd)* + H*", "values": "as above"}, {"step": "Rh(cyclo[C(CH2)CHCHCHCH])(chd)* → Rh(chd)* + cyclo[C(CH2)CHCHCHCH]*", "values": "as above"}, {"step": "Rh(chd)* → Rh(cyclo[CH2CHCHCHCHCH])* + H*", "values": "as above"}, {"step": "Rh(cyclo[CH2CHCHCHCHCH])* → Rh* + cyclo[CH2CHCHCHCHCH]*", "values": "as above"}, {"step": "cyclo[CH2CHCHCHCHCH]* → C6H6* + H*", "values": "as above"}, {"step": "cyclo[C(CH2)CHCHCHCH]* → cyclo[C(CH)CHCHCHCH]* + H*", "values": "as above"}, {"step": "C6H6* → C6H6(g)", "rev-vdW-DF2": [2.39, 2.39, -7.8, -3.4, -0.4], "r²SCAN+rVV10": [2.81, 2.81, -12.3, -7.1, -3.5], "optB88-vdW": [2.21, 2.21, -5.9, -1.8, 1.0], "RPBE": [0.61, 0.61, 11.1, 12.2, 13.0], "log10_prefactor": 17.6}, {"step": "cyclo[C(CH)CHCHCHCH]* → cyclo[C(C)CHCHCHCH]* + H*", "values": "as above"}, {"step": "cyclo[C(C)CHCHCHCH]* → cyclo[C(C)CCHCHCH]* + H*", "values": "as above"}, {"step": "cyclo[C(C)CCHCHCH]* → CCHCHCHCC*", "values": "as above"}, {"step": "CCHCHCHCC* → CCHCHCHC* + C*", "values": "as above"}, {"step": "C* + H* → CH*", "times": "1/2", "values": "as above"}, {"step": "CH* + C* → CHC*", "times": "1/4", "rev-vdW-DF2": [0.45, 1.33, -1.1, 1.3, 3.1], "r²SCAN+rVV10": [0.57, 1.42, -2.1, 0.5, 2.4], "optB88-vdW": [0.45, 1.31, -1.0, 1.5, 3.2], "RPBE": [0.42, 1.3, -0.8, 1.6, 3.3], "bonds_at_the_saddle": "C–C 2.29 Å", "log10_prefactor": 13.0}, {"step": "CHC* + CH* → CHCHC*", "times": "1/4", "values": "as above"}, {"step": "CHCHC* + C* → CCHCHC*", "times": "1/4", "values": "as above"}, {"step": "2 H* → H2*, with no saddle by assumption", "times": "11/4", "values": "as above"}, {"step": "H2* → H2(g)", "times": "11/4", "values": "as above"}, {"step": "Rh* → Rh(s)", "values": "as above"}]}, "by_thermodynamics": {"about": "Each reactant's most favourable overall reaction by itself or with the film, whatever its rate, among the calculated solids and this network's gases, by rev-vdW-DF2's free energy at 300 °C.", "Rh(MeCp)(chd)": {"reaction": "Rh(MeCp)(chd)(g) → Rh(s) + 33/4 C(s) + 15/4 CH4(g)", "electronic energy, and free energy at 200, 300 and 400 °C with each gas at 1 bar, in eV": {"rev-vdW-DF2": [-4.95, -6.7, -7.03, -7.34], "r²SCAN+rVV10": [-5.11, -6.86, -7.19, -7.49], "optB88-vdW": [-5.15, -6.9, -7.22, -7.53], "RPBE": [-4.02, -5.77, -6.1, -6.41]}, "agreement": "The functionals agree on the sign at 300 °C, where they differ by up to 1.12 eV, or 16% of its mean size."}, "CH3CH2I": {"reaction": "1/3 Rh(s) + CH3CH2I(g) → 1/3 RhI3(s) + 3/4 C(s) + 5/4 CH4(g)", "electronic energy, and free energy at 200, 300 and 400 °C with each gas at 1 bar, in eV": {"rev-vdW-DF2": [-1.23, -1.23, -1.22, -1.21], "r²SCAN+rVV10": [-1.34, -1.34, -1.33, -1.33], "optB88-vdW": [-1.33, -1.33, -1.32, -1.32], "RPBE": [-0.8, -0.8, -0.79, -0.78]}, "agreement": "The functionals agree on the sign at 300 °C, where they differ by up to 0.54 eV, or 46% of its mean size."}, "H2": "none"}, "decomposition_in_the_gas": {"method": "Single points in Gaussian bases in our DFT code, on PBE0-D3(BJ) structures, for the single steps that a search with the learned potential OrbMol-v2 found likeliest. Saddles have transition-state theory's rates, and bonds that break without one a ceiling, from rejoining at every collision. The rates are for 10 Pa of the vapour in 100 Pa of N2, and are forward ones alone, so less is lost where the products rejoin. Surfaces, chains and routes of several steps aren't counted, and can be far faster. Against 5 measured rates of silanes' and aluminium alkyls' eliminations at high pressure, the rates were off by a mean factor of 18.1 in ωB97M-V, 19.8 in PBE0-D3(BJ) and 86.0 in r²SCAN-D4. As free-energy barriers, in ωB97M-V, 8 differences between them of over 0.2 eV (0.68 on average) were 29% off, and 100% had the right sign. So ωB97M-V missed our pass mark (tenfold, with differences under 50% off and 85% right in sign). No transition metal's rate was checked, nor the slowing at low pressure. These rates aren't in the simulation.", "Rh(MeCp)(chd)": {"fastest_at_400_°C": "Rh(MeCp)(chd) → Rh(MeCp) + chd", "doubts": ["A cyclic diene can pass its hydrogens to the metal and on to another ligand, or lose them as H2, in several steps, which the total lacks.", "Some of these results are doubtful; see the notes after them."], "log10 of a ceiling on the calculated channels' forward rate per second at 200, 300 and 400 °C": {"ωB97M-V": [-13.5, -7.5, -3.3], "PBE0-D3(BJ)": [-15.7, -9.3, -4.8], "r²SCAN-D4": [-18.0, -11.2, -6.4], "ωB97M(2)": [-20.7, -13.4, -8.3], "CCSD(T)": [-19.2, -12.2, -7.3]}, "notes_on_the_results": {"doubts": ["The fastest channel, Rh(MeCp)(chd) → Rh(MeCp) + chd, needs a change of spin, so its real rate may be lower by many powers of ten.", "ωB97M-V's energy of Rh(MeCp)(chd) → Rh(MeCp) + chd is 52 kJ/mol below CCSD(T)'s 373 (both electronic), so the main value is unsure."]}}, "CH3CH2I": {"fastest_at_400_°C": "CH3CH2I → C2H5 + I", "log10 of a ceiling on the calculated channels' forward rate per second at 200, 300 and 400 °C": {"ωB97M-V": [-9.1, -5.1, -2.4], "PBE0-D3(BJ)": [-9.4, -5.3, -2.5], "r²SCAN-D4": [-8.0, -4.2, -1.5], "ωB97M(2)": [-10.2, -6.0, -3.1], "CCSD(T)": [-10.0, -5.8, -3.0]}}, "H2": {"fastest_at_400_°C": "H2 → 2 H", "log10 of a ceiling on the calculated channels' forward rate per second at 200, 300 and 400 °C": {"ωB97M-V": [-39.8, -31.6, -25.8], "PBE0-D3(BJ)": [-38.0, -30.1, -24.5], "r²SCAN-D4": [-39.4, -31.3, -25.6], "ωB97M(2)": [-39.8, -31.6, -25.8], "CCSD(T)": [-40.2, -31.9, -26.1]}}}}, "simulated_growth": {"about": "Simulated every 25 °C. Growth is the metal's atoms a nm² in the last cycle, and counts from 0.15. It's unlimited, as in chemical vapour deposition, if it's over 30 or if a dose of the precursor by itself still deposits over a quarter as much after 200 to 1,900 s of it, on the shared steps, which lack any traps or routes that this cycle's add. That deposit may then still be changing, by tenfold or more. What one reactant deposits otherwise is named at about that share, and etching is a net loss of the metal. Such rates assume an endless supply of gas. Self-limited growth needn't be saturated, since the cycle may clear the residues that stop a reactant by itself. A window is where growth is self-limited, the metal's share of the deposit is within 9 at.% of the film's, the precursor doesn't go on depositing with its residues, and no foreign solid is named. One is named only if it's favoured at the end of every dose (in unlimited growth, of the precursor's), among the elements and the incomplete set of compounds, nearly all binary, that were calculated. The face also has to hold over one atom a nm² of each of its foreign elements, even if only in whole ligands, so a solid may be favoured within a window too. Of several, the one that gains most for each of its atoms is named, though another may be more stable. Wherever growth passed those tests as self-limited, up to five cycles were also run with the precursor's dose 100 times as long, and likewise with that of any co-reactant with Al or Zn. The precursor's part of a deposit is its metal, and that co-reactant's is all the rest. Unless that part was then under 4.5 atoms a nm², or under 7.5 times the usual growth, whole runs followed with the dose 10 and 100 times as long, and one that swings gives its mean. A rise from one length to the next is steep if each usual dose's length adds over 0.15 atoms a nm², and over a quarter of the usual growth. Growth doesn't count as self-limited where that part passes 45 atoms a nm² (80 for the precursor on a metal, with a co-reactant of Si or B, or with one of Al or Zn where the precursor alone deposits under 0.15) with or after a steep rise, even if it then levels off. Where the hundredfold dose gave under 45, but over 13.5 and over 22.5 times the usual growth, a dose 1,000 times as long was run too, which counts only if its own rise is steep. All those runs start from the clean face, which a longer dose can poison sooner, so a rise can be missed. The amounts are given up to 400 °C, and not for the further runs. All four functionals put every checked deposition from a halide, a carbonyl or RuO4 too far uphill, by about half of its enthalpy's mean size, so a lack of growth, or etching, may be false even where they agree.", "doubt": "The precursor's carbon has no sink in the model's main runs, so any that stays shuts the face, and limits the growth by assumption. A lack of deposition by the precursor alone, or a window's upper end, is therefore no sign that it's stable. In the other limit, if its carbon can also become graphite with no barrier, which may be too easy, the precursor alone first goes on depositing at 375 °C in rev-vdW-DF2. Only bare C atoms and chains become graphite, so any other fragments can jam the face, and delay that by over 100 K.", "rev-vdW-DF2": {"outcomes": {"50 to 300 °C": "no growth of Rh, with solid C favoured", "325 to 350 °C": "self-limited growth, with solid C favoured", "375 to 650 °C": "self-limited growth"}, "°C": [100, 150, 200, 250, 300, 350, 400], "Rh in a cycle": [0, 0, 0, 0, 0.14, 1.5, 1.7], "Rh from the precursor alone, with no sink for its carbon": [0, 0, 0, 0, 0, 0, 0], "Rh from the precursor alone, if its residues can form solids, and its carbon graphite, with no barrier": [0, 0, 0, 0, 0, 0, 2.4], "C left in broken ligands by its first dose": [17, 18, 19, 19, 19, 18, 18], "at_300_°C_where_the_cycles_give_no_growth": {"left_on_each_nm2": {"I*": 4.5, "CCHCHCHC*": 3.6, "C*": 0.19}, "most_limiting_step": "CCHCHCHC* → CHCHCHC* + C*, in the dose and purge of H2. Its barrier on the bare face is 1.68 eV. Made ten times faster both ways, it raises the growth a few cycles later from 0.14 to 1.2, the most of 29 tried that pile up no residue. Over the last 20 of 200 more cycles the mean growth is 1.2 with that haste, and 0.14 without."}}, "r²SCAN+rVV10": {"outcomes": {"50 to 125 °C": "no growth of Rh, with solid C favoured", "150 °C": "no growth of Rh", "175 to 225 °C": "no growth of Rh, with solid C favoured", "250 to 300 °C": "no growth of Rh", "325 to 650 °C": "self-limited growth"}, "°C": [100, 150, 200, 250, 300, 350, 400], "Rh in a cycle": [0.0055, 0, 0, 0, 0.12, 2.3, 2.1], "Rh from the precursor alone, with no sink for its carbon": [0, 0, 0, 0, 0, 0, 0], "Rh from the precursor alone, if its residues can form solids, and its carbon graphite, with no barrier": [0.013, 0, 0, 0, 0, 0, 2.7], "still_changing_in_the_last_cycle": "100 °C", "C left in broken ligands by its first dose": [18, 18, 19, 19, 19, 19, 19], "at_300_°C_where_the_cycles_give_no_growth": {"left_on_each_nm2": {"I*": 4.8, "CCHCHCHC*": 3.6, "C*": 0.12}, "most_limiting_step": "CCHCHCHC* → CHCHCHC* + C*, in the dose and purge of H2. Its barrier on the bare face is 1.68 eV. Made ten times faster both ways, it raises the growth a few cycles later from 0.12 to 1.8, the most of 24 tried that pile up no residue. Over the last 20 of 200 more cycles the mean growth is 1.8 with that haste, and 0.12 without."}}, "optB88-vdW": {"outcomes": {"50 to 300 °C": "no growth of Rh, with solid C favoured", "325 to 350 °C": "self-limited growth, with solid C favoured", "375 to 650 °C": "self-limited growth"}, "°C": [100, 150, 200, 250, 300, 350, 400], "Rh in a cycle": [0, 0, 0, 0, 0.14, 1.6, 1.9], "Rh from the precursor alone, with no sink for its carbon": [0, 0, 0, 0, 0, 0, 0], "Rh from the precursor alone, if its residues can form solids, and its carbon graphite, with no barrier": [0, 0, 0, 0, 0, 0.021, 2.7], "C left in broken ligands by its first dose": [16, 17, 19, 19, 19, 19, 18], "at_300_°C_where_the_cycles_give_no_growth": {"left_on_each_nm2": {"I*": 4.6, "CCHCHCHC*": 3.6, "C*": 0.11}, "most_limiting_step": "CCHCHCHC* → CHCHCHC* + C*, in the dose and purge of H2. Its barrier on the bare face is 1.69 eV. Made ten times faster both ways, it raises the growth a few cycles later from 0.14 to 1.2, the most of 32 tried that pile up no residue. Over the last 20 of 200 more cycles the mean growth is 1.2 with that haste, and 0.14 without."}}, "RPBE": {"outcomes": {"50 to 650 °C": "no growth of Rh"}, "°C": [100, 150, 200, 250, 300, 350, 400], "Rh in a cycle": [0, 0, 0, 0, 0, 0, 0], "Rh from the precursor alone, with no sink for its carbon": [0, 0, 0, 0, 0, 0, 0], "Rh from the precursor alone, if its residues can form solids, and its carbon graphite, with no barrier": [0, 0, 0, 0, 0, 0, 0], "C left in broken ligands by its first dose": [0, 0, 0, 0, 0, 0, 0], "at_400_°C_where_the_cycles_give_no_growth": {"left_on_each_nm2": {"I*": 1.8, "C*": 0.84}, "most_limiting_step": "Rh(MeCp)(chd)* → Rh(cyclo[C(CH2)CHCHCHCH])(chd)* + H*, in the dose and purge of Rh(MeCp)(chd). Its barrier on the bare face is 0.53 eV. Made ten times faster both ways, it raises the growth a few cycles later from 5.2e-07 to 3.9e-06, the most of 53 tried that pile up no residue. Over the last 20 of 200 more cycles the mean growth is 3.9e-06 with that haste, and 5.2e-07 without."}}, "rev-vdW-DF2, if every adsorbate crowds every other": {"50 to 325 °C": "no growth of Rh, with solid C favoured", "350 to 375 °C": "self-limited growth, with solid C favoured", "400 to 650 °C": "self-limited growth"}, "rev-vdW-DF2, if a metal atom can join or leave the film with one halogen, as at a kink": {"50 to 300 °C": "no growth of Rh, with solid C favoured", "325 to 350 °C": "self-limited growth, with solid C favoured", "375 to 650 °C": "self-limited growth"}}, "one_simulated_cycle": {"about": "Cycle 3 of rev-vdW-DF2's simulation at 400 °C, on each nm². Only the largest amounts are given.", "doses": [{"dose": "Rh(MeCp)(chd)", "gases_given_off_less_taken_up": {"H2(g)": 6.7, "Rh(MeCp)(chd)(g)": -1.7, "C6H6(g)": 0.39, "chd(g)": 0.0058}, "left_after_its_purge": {"I*": 4.0, "CCHCHC*": 2.4, "CCHCHCHC*": 1.7}}, {"dose": "CH3CH2I", "gases_given_off_less_taken_up": {"CH3CH2I(g)": -2.4, "C2H4(g)": 2.4, "H2(g)": 1.1, "I2(g)": 0.56, "HI(g)": 0.18, "I(g)": 0.083}, "left_after_its_purge": {"I*": 5.0, "CCHCHC*": 2.4, "CCHCHCHC*": 1.7}}, {"dose": "H2", "gases_given_off_less_taken_up": {"H2(g)": -29, "CH4(g)": 16, "HI(g)": 0.99, "C2H4(g)": 0.43, "C6H6(g)": 0.24}, "left_after_its_purge": {"I*": 4.0, "C*": 0.083}}]}, "simulated_window_up_to_400_°C": {"rev-vdW-DF2": "375 to 400 °C", "r²SCAN+rVV10": "325 to 400 °C", "optB88-vdW": "375 to 400 °C", "RPBE": "none", "agreement": "The functionals disagree on whether there is one.", "rev-vdW-DF2, if every adsorbate crowds every other": "400 °C", "rev-vdW-DF2, if a metal atom can join or leave the film with one halogen, as at a kink": "375 to 400 °C", "what the precursor's own deposition leaves of each window if its carbon can also become graphite with no barrier": {"rev-vdW-DF2": "none", "r²SCAN+rVV10": "325 to 375 °C", "optB88-vdW": "none"}, "caveat": "Within rev-vdW-DF2's window, a long dose of the precursor by itself favours solid C. It might go on decomposing on that solid, which the model can't show, so a real window may end far lower.", "solids_within_a_cycle": "At 400 °C rev-vdW-DF2 favours solid C after Rh(MeCp)(chd), by 1.04 eV an atom; and C after CH3CH2I, by 0.95 eV an atom. The model keeps such atoms on top, for another dose to remove, so a real film may be less pure, or that solid.", "self-limited growth, without the window's other conditions": {"rev-vdW-DF2": "325 to 400 °C", "r²SCAN+rVV10": "325 to 400 °C", "optB88-vdW": "325 to 400 °C", "RPBE": "none"}}}